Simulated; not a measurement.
{"formula": "BaTiN2", "space_group": "P4/nmm", "property": "Seebeck coefficient against doping and temperature", "of": {"carriers": "holes"}, "method": {"name": "Boltzmann equation at a constant relaxation time, on HSE06's bands with spin–orbit coupling, as our own script fitted them to its levels and r²SCAN's", "program": "The DFT code and BoltzTraP2 26.3.1", "known_error": "In our tests on 16 doped crystals with gaps under 1 eV in r²SCAN, it missed 66 measured coefficients by 20 μV/K in the median, and nine in ten by under 70. Our checks add no k-points between the lines that a note describes, so a value can occasionally be off by several times what they show, above all where many bands cross near an edge, as in a supercell."}, "notes": ["Each mass is that of one parabolic band with as many holes and the same conductivity or Seebeck coefficient.", "While one sign of carrier conducts, the coefficient depends on how the relaxation time changes with energy, and not on its length. The second set of values has scattering in proportion to the density of states, which in doped crystals missed measurements by more, nearly always falling short, and sometimes had the wrong sign.", "Doping only moves the Fermi level in the static crystal's bands, which is crude at 10²¹ per cm³. Phonon drag and polarons are left out, and whether the crystal can be so doped or so heated isn't calculated."], "caution": "Some of these results are doubtful; see the notes after them.", "values": {"net_doping_per_cm3": [1e+18, 1e+19, 1e+20, 1e+21], "seebeck_coefficient_microvolt_per_K": {"300 K": [668, 469, 271, 82], "600 K": [729, 531, 332, 139], "900 K": [768, 570, 372, 177]}, "seebeck_coefficient_with_scattering_by_density_of_states_microvolt_per_K": {"300 K": [659, 461, 264, 77], "600 K": [720, 521, 323, 128], "900 K": [753, 556, 357, 160]}, "seebeck_coefficient_by_axis_microvolt_per_K": {"a": {"300 K": [668, 470, 272, 82], "600 K": [729, 531, 333, 139], "900 K": [768, 570, 372, 177]}, "c": {"300 K": [null, null, null, null], "600 K": [null, null, null, null], "900 K": [null, null, null, null]}}, "conductivity_over_relaxation_time_1e18_per_ohm_m_s": {"300 K": [0.031, 0.31, 3.1, 31], "600 K": [0.031, 0.31, 3.1, 31], "900 K": [0.031, 0.31, 3.1, 30]}, "conductivity_over_relaxation_time_by_axis_1e18_per_ohm_m_s": {"a": {"300 K": [0.047, 0.47, 4.7, 47], "600 K": [0.047, 0.47, 4.7, 46], "900 K": [0.046, 0.46, 4.6, 45]}, "c": {"300 K": [null, null, null, null], "600 K": [null, null, null, null], "900 K": [null, null, null, null]}}, "undoped_seebeck_coefficient_microvolt_per_K": {"900 K": -367}, "undoped_seebeck_coefficient_with_scattering_by_density_of_states_microvolt_per_K": {"900 K": -937}, "undoped_seebeck_coefficient_by_axis_microvolt_per_K": {"a": {"900 K": -368}, "c": {"900 K": null}}, "undoped_conductivity_over_relaxation_time_1e18_per_ohm_m_s": {"900 K": 0.00041}, "undoped_conductivity_over_relaxation_time_by_axis_1e18_per_ohm_m_s": {"a": {"900 K": 0.00062}, "c": {"900 K": null}}, "undoped_carriers_of_each_sign_per_cm3": {"900 K": 3900000000000000.0}, "fermi_level_below_the_valence_band_top_eV": {"300 K": [-0.14, -0.08, -0.02, 0.09], "600 K": [-0.33, -0.21, -0.08, 0.08], "900 K": [-0.53, -0.35, -0.16, 0.05]}, "conductivity_mass_in_electron_masses": {"300 K": [0.9, 0.9, 0.9, 0.9], "600 K": [0.91, 0.91, 0.91, 0.92], "900 K": [0.92, 0.92, 0.92, 0.93]}, "seebeck_mass_in_electron_masses": {"300 K": [3.9, 3.9, 3.8, 2.9], "600 K": [3.1, 3.1, 3.1, 2.7], "900 K": [2.8, 2.8, 2.8, 2.6]}, "highest_power_factor_over_relaxation_time_1e10_W_per_m_K2_s": {"300 K": 30, "600 K": 60, "900 K": 95}, "doping_at_that_power_factor_per_cm3": {"300 K": 3e+20, "600 K": 7e+20, "900 K": 1e+21}, "seebeck_coefficient_at_that_power_factor_microvolt_per_K": {"300 K": 167, "600 K": 166, "900 K": 177}, "gap_of_these_bands_eV": 1.74}, "structure": {"origin_choice": 2, "cell": {"a": 3.985, "c": 8.04}, "sites": [["Ba", "2c", 0.25, 0.25, 0.3309], ["Ti", "2c", 0.25, 0.25, 0.9207], ["N", "2a", 0.75, 0.25, 0], ["N", "2c", 0.25, 0.25, 0.6953]], "relaxed_in": "r²SCAN", "starting_structure": "a calculated one, made by putting other elements into a structure from the Materials Project or the Crystallography Open Database and relaxing it with the learned potential PET-OMat"}, "ground_state": {"method": "r²SCAN", "program": "dft", "energy_above_hull_meV_per_atom": 0, "magnetic_order": "none"}, "notes_on_the_results": {"notes": ["The bands are r²SCAN's, corrected by a fit to HSE06's own levels at 43 k-points. Near the edges the fit misses a point that is left out of it by about 2 meV, on average.", "The bands have a gap of 1.74 eV, against a gap of 1.00 eV in r²SCAN with spin–orbit coupling.", "Within 0.3 eV of their top, the valence bands have maxima at M (one valley, shared by 2 bands), at Z (one valley, 0.21 eV lower) and at Z (one valley, 0.29 eV lower). Valleys with a barrier of under 15 meV between them count as one. Where two bands cross, the interpolation can make the crossing look like a valley.", "The sums count the calculated bands' states within 1.2 eV of the band edges, with BoltzTraP2's limit on the Fermi function's argument (fd._FD_XMAX) set to 60. For the second set, our script finds the mean squared velocity at each energy in bins of 0.005 meV, on up to eight randomly shifted k-meshes.", "BoltzTraP2 interpolated the bands from 507 k-points that symmetry leaves distinct, and misses further points near the edges by about 1 meV. The crystal's lattice planes lie up to 8.0 Å apart, so each k-point near a band edge was put on a line of 12 across the zone, at right angles to those planes. As a check, the sums were repeated with lines of half as many, and with a Fourier series that is smoother from one line to the next, each time with other random shifts. That changes the given tables of Seebeck coefficients and conductivities by 4% or less, with a coefficient's size taken as at least 86 μV/K and at most 500. Any that it changes by over 5%, or doesn't give, is null, as is an axis's coefficient wherever its conductivity is. So is any mass or power factor that rests on one, or itself changes by over 10%, or whose best doping isn't settled. The values along an axis are null wherever it conducts under 2% as well as the best, since the fit's errors of a few meV can exceed the bands' own dispersion along it.", "The undoped values hang on the gap, and the coefficient above all on the assumption that electrons and holes have the same relaxation time. At 900 K they hold only for a perfect crystal, since a real one's defects can outnumber so few carriers. At 300 and 600 K so few carriers cross the gap that they aren't given.", "The values without an axis are for grains of all orientations side by side. It can conduct under 5% as well along c as it does at best, so the coefficient there is of little use.", "The highest power factor is sought among the dopings of 10¹⁷ to 10²¹ per cm³ that give the coefficient the carriers' own sign, and leave the Fermi level within 0.5 eV of the gap. At 900 K it is still rising at one of those limits.", "The remaining notes are on the crystal's structure and ground state.", "At its size, the gap in r²SCAN is typically 20 to 40% too narrow, by our tests, and can be under half the real one."]}, "run_times": {"this_property": ["r²SCAN+SOC single point with band energies, 3 runs (8 atoms, 64 k-points): from 10 s (bands at 40 k-points) to 22 s (bands at 191 k-points) on 16 vCPUs (AMD EPYC), summing to 53 s.", "r²SCAN+SOC single point with band energies, 3 runs (8 atoms, 64 k-points): from 10 s (bands at 12 k-points) to 13 s (bands at 22 k-points) on 4 vCPUs (AMD EPYC), summing to 33 s.", "Gaussian-process model of a hybrid's correction to the bands, 3 runs: 1 to 2 s each on 4 vCPUs (AMD EPYC), summing to 5 s.", "HSE06+SOC single point with band energies, 2 runs (8 atoms, 75 k-points, light settings): 44 s (bands at 18 k-points) and 49 s (bands at 13 k-points) on 16 vCPUs (AMD EPYC).", "r²SCAN+SOC single point with band energies (8 atoms, 64 k-points, bands at 162 k-points): 13 s on 16 vCPUs (Intel Xeon).", "BoltzTraP2, band interpolation and Boltzmann transport, 3 runs (8 atoms, 6 bands): from 32 s to 63 s (both of those: 507 irreducible k-points) on 4 vCPUs (AMD EPYC), summing to 2.4 min.", "BoltzTraP2, band interpolation and search for valleys (8 atoms, 6 bands, 351 irreducible k-points): 16 s on 4 vCPUs (AMD EPYC).", "Together these used 56 vCPU-minutes."]}}